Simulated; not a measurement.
{"capacitor": "A film of wurtzite Ga₀.₆₇Sc₀.₃₃N (0001), 8 cation planes thick, at the polar bulk's lattice, between Pt(111) electrodes", "model": "It's a periodic stack at 0 K, which starts as one domain with abrupt, coherent interfaces, though the search may move their outermost anions. One slab of the electrode joins the film's top to the next image's bottom, which shorts the capacitor. The cell's area is 28.4 Å², each plane has 3 of the film's cations, and the electrodes are strained onto it. The alloy is one ordered arrangement, with the same composition in every layer, and its rarer cations in zigzag chains of neighbours across the film, so its gap can differ from a random alloy's. Unless a change is named, the film starts stoichiometric, in whole bilayers. Polarisation is counted from the flat, layered form's, so it points to the metal-polar face.", "method": "Plane-wave PAW DFT in VASP 6.6.1 at 520 eV, with 5 irreducible k-points, Gaussian smearing of 0.15 eV and no spin. For each face the learned potential PET-MAD proposed structures, from a basin-hopping search of the registry and the outermost atoms' places, at one orientation of the electrode. Where it found several low ones, they were ranked by three DFT steps each, in a film of 6 cation planes whose middle was held as in the bulk. The whole stack's atoms and its third cell vector were then relaxed in r²SCAN+rVV10, with PET-MAD proposing the steps. Every other method is a single point on that structure. A barrier is the distance from the Fermi level to the film's band edge, extrapolated to its outermost cations along the straight line of the electrostatic potential at its middle's atoms, whose slope is the field. In a polar (001) fluorite that line is fitted with a tail from each face, which falls to 31% a plane, so its field is the one that the middle would have without the faces' distortions. r²SCAN+rVV10's edges are those of a crystal that repeats the film's middle, on a Γ-centred mesh and without spin–orbit coupling. Each other method's edges are those, moved by its difference from r²SCAN+rVV10 in the bulk. r²SCAN+rVV10, PBEsol, LDA and RPBE, whose gaps are too small, are each self-consistent in the whole stack. The values with HSE06's edges keep r²SCAN+rVV10's potential and Fermi level in the stack. The polarisation is the Berry phase of the crystal that repeats the middle, and the displacement field adds the electrons' response to the film's field, by PBEsol's optical permittivity. A layer's offset is null where it lacks a fifth or more of the bulk's anions. A contact is a pair within 1.2 times the sum of its covalent radii, and isn't a bond where anions lie between two metals.", "known_errors": "These ideal interfaces miss our marks against measured ones, which are rough, oxidised and full of defects. Our 52 barriers with HSE06's edges are a mean of 0.6 eV (28%) off, counting three that we couldn't calculate as wholly wrong, and their changes between electrodes 0.47 eV (94%), with 71% of signs right. In GaN the Fermi level always came out too near the valence band, by up to 1.2 eV. In our own tests, HSE06 in the whole stack differed from its edges alone by a mean of 0.15 eV, and by up to 0.7 (25%). An electrode twice as thick moved two stacks' barriers by up to 0.07 eV (3%), and Quantum ESPRESSO matched VASP's PBEsol barriers to a mean of 0.01 eV (under 1%). The barriers' changes on switching also miss our mark. Eight are a mean of 0.7 eV (130%) from measured ones, which is worse than guessing no change. SrRuO₃'s screening length on BaTiO₃ is 2.1 and 3.4 times two measured ones. An electrode twice as thick moved two stacks' changes by 0.05 eV (14 and 10%). Faces of nearly the same energy can have very different barriers, and the search can miss a lower one. Between HfO₂, Hf₀.₅Zr₀.₅O₂ and ZrO₂ on one electrode, beyond the usual shift between those films, 30% of the barriers differed by over 0.25 eV (14% of their mean), and the worst by 2.5 eV, which can reverse the change on switching. So such a difference may come from the face that was found, and not from the film or electrode.", "numerical_checks": "The relaxation took 3 DFT points, and left a largest force of 0.027 eV/Å. A single point with spin ended with moments of up to 0.19 µB, on Pt, and an energy 0.008 eV a cell lower. A finer k-mesh moves PBEsol's barriers by up to 0.032 eV (1.1% of its gap), and the voltage across the film from 0.256 to 0.262 V (by 2%). Spin moves r²SCAN+rVV10's barriers by up to 0.007 eV (0.2% of its gap), and the voltage across the film from 0.271 to 0.266 V (by 2%).", "the_film's_bulk": {"lattice": "stress-free", "atoms_in_its_cell": 12, "that_cell's_r²SCAN+rVV10_edges_A": [5.725, 5.725, 5.174], "angles_deg": [90.0, 90.0, 120.0], "gaps_eV": {"r²SCAN+rVV10": 3.49, "PBEsol": 3.05, "LDA": 3.09, "RPBE": 3.19, "HSE06": 4.32}, "the_polar_phase's_r²SCAN+rVV10_polarisation_across_the_film_uC_per_cm2": 114.9, "its_PBEsol_optical_permittivity": 6.32}, "the_electrodes": {"crystal": "fcc Pt", "face": "Pt(111)", "r²SCAN+rVV10_bulk_a_b_c_A": [3.935, 3.935, 3.935], "principal_strains_to_fit_the_film_percent": [2.9, 2.9], "atomic_planes": 5, "atoms_in_its_first_plane": {"Pt": 4}}, "on_switching": {"about": "The downward state is the upward one inverted. Each polarity has its own lowest interfaces, so these include any change in their bonding or registry, which a real electrode may not follow. The effective screening length is ε₀ times the barrier's change over the displacement field's, and is negative where that bonding outweighs the imperfect screening.", "either_electrode": {"electron_barrier_with_the_polarisation_pointing_away_less_towards_it_eV": {"r²SCAN+rVV10": -0.27, "PBEsol": -0.26, "LDA": -0.24, "RPBE": -0.25, "the_methods_agree_in_sign": "yes", "PBEsol_on_a_finer_k-mesh": -0.26, "r²SCAN+rVV10_with_spin": -0.27}, "r²SCAN+rVV10_effective_screening_length_A": -0.01}}, "polarised_upwards": {"outcome": "It stays polar, with 101% of the bulk's polarisation across its middle.", "between_the_outermost_cation_planes_A": 18.21, "barriers_at_the_bottom_and_top_eV": {"HSE06's edges on r²SCAN+rVV10's line-up": {"for_electrons": [2.46, 2.73], "for_holes": [1.87, 1.6]}, "r²SCAN+rVV10": {"for_electrons": [2.13, 2.4], "for_holes": [1.36, 1.09]}, "PBEsol": {"for_electrons": [1.82, 2.08], "for_holes": [1.23, 0.97]}, "LDA": {"for_electrons": [1.87, 2.12], "for_holes": [1.23, 0.98]}, "RPBE": {"for_electrons": [1.92, 2.18], "for_holes": [1.27, 1.01]}, "PBEsol_on_a_finer_k-mesh": {"for_electrons": [1.85, 2.11], "for_holes": [1.2, 0.94]}, "r²SCAN+rVV10_with_spin": {"for_electrons": [2.13, 2.4], "for_holes": [1.36, 1.09]}}, "upward_field_in_the_film_MV_per_cm": {"r²SCAN+rVV10": 1.5, "PBEsol": 1.4, "LDA": 1.3, "RPBE": 1.4}, "r²SCAN+rVV10_in_the_middle": {"upward_polarisation_of_its_structure_at_no_field_uC_per_cm2": 115.7, "upward_displacement_field_uC_per_cm2": 116.5, "strain_across_the_film_percent": 0.1}, "r²SCAN+rVV10_cation_planes_from_the_bottom": {"height_A": [0.0, 2.61, 5.2, 7.79, 10.38, 12.97, 15.56, 18.21], "cations'_offset_above_their_layer's_anions_A": [0.54, 0.59, 0.59, 0.59, 0.59, 0.58, 0.59, 0.65], "that_offset_in_the_bulk_A": [0.58, 0.58, 0.58, 0.58, 0.58, 0.58, 0.58, 0.58], "states_at_the_Fermi_level_per_eV_and_cation": [0.038, 0.0043, 0.00066, 0.00017, 0.00046, 0.0023, 0.016, 0.039], "cations'_mean_Bader_charge_e": [1.7, 1.7, 1.7, 1.7, 1.7, 1.7, 1.7, 1.59]}, "r²SCAN+rVV10_interfaces": {"bottom": {"outermost_cations_to_the_electrode's_first_plane_A": 2.64, "that_plane's_buckling_A": 0.39, "outermost_non-metals'_heights_beyond_those_cations_A": {"N": [0.47, 0.57, 0.57]}, "contacts_from_the_film_to_the_electrode": [{"pair": "N–Pt", "per_nm2": 10.6, "shortest_and_mean_A": [2.07, 2.09]}, {"pair": "Sc–Pt", "per_nm2": 14.1, "shortest_and_mean_A": [2.67, 3.32]}], "Bader_charge_of_the_electrode's_nearer_half_e_per_nm2": 1.03, "outermost_non-metals'_mean_Bader_charges_e": {"N": -1.41}, "search": "PET-MAD relaxed 192 structures, and DFT tried 4. In J/m² over the chosen one they had 0.00, 0.22, 0.21, 0.23 in r²SCAN+rVV10, roughly, and 0.00, 0.22, 0.23, 0.31 on PET-MAD."}, "top": {"outermost_cations_to_the_electrode's_first_plane_A": 2.4, "that_plane's_buckling_A": 0.1, "outermost_non-metals'_heights_beyond_those_cations_A": {"N": [-0.69, -0.68, -0.58]}, "contacts_from_the_film_to_the_electrode": [{"pair": "Ga–Pt", "per_nm2": 10.6, "shortest_and_mean_A": [2.49, 2.69]}, {"pair": "Sc–Pt", "per_nm2": 10.6, "shortest_and_mean_A": [2.74, 2.94]}], "Bader_charge_of_the_electrode's_nearer_half_e_per_nm2": -3.73, "outermost_non-metals'_mean_Bader_charges_e": {"N": -1.63}, "search": "Of 192 structures relaxed on PET-MAD, no other was distinct and low enough to try in DFT."}}, "r²SCAN+rVV10_structure": {"formula": "N24Sc8Ga16Pt20", "cell_A": [[5.725, 0.0, 0.0], [-2.862, 4.958, 0.0], [-2.535, -1.24, 32.146]], "atoms_x_y_z_A": "Pt 1.44 4.19 -4.90; Pt -1.52 4.10 -4.90; Pt 0.07 1.56 -4.88; Pt 2.87 1.63 -4.82; Pt -0.01 3.29 -2.91; Pt 2.68 3.31 -2.57; Pt 4.41 0.97 -2.57; Pt 1.57 0.66 -2.52; N 4.69 1.47 -0.57; N 2.15 3.34 -0.57; N 1.82 0.21 -0.47; Sc 0.03 3.30 -0.24; Ga 2.90 1.70 0.10; Ga 0.00 0.03 0.14; N 0.07 3.25 1.90; N 2.93 1.78 2.03; N 5.64 0.04 2.13; Sc 1.97 0.02 2.59; Ga -0.94 1.74 2.62; Ga 1.88 3.31 2.62; N -1.02 1.79 4.57; N 1.83 3.25 4.57; N 1.99 0.03 4.70; Sc 5.67 0.04 5.17; Ga 2.87 1.73 5.20; Ga 0.00 3.31 5.22; N 2.93 1.79 7.15; N 0.07 3.24 7.17; N 5.64 0.04 7.29; Sc 1.96 0.04 7.76; Ga -0.96 1.72 7.81; Ga 1.90 3.31 7.81; N -1.03 1.78 9.75; N 1.84 3.23 9.75; N 1.99 0.03 9.88; Sc 5.67 0.03 10.34; Ga 0.00 3.30 10.40; Ga 2.87 1.72 10.40; N 0.08 3.22 12.34; N 2.94 1.78 12.34; N 5.64 0.02 12.46; Sc 1.97 0.02 12.91; Ga -0.95 1.71 12.99; Ga 1.91 3.29 13.00; N -1.02 1.77 14.93; N 1.85 3.22 14.95; N 2.00 0.02 15.02; Sc 5.69 0.03 15.52; Ga 0.00 3.30 15.57; Ga 2.87 1.69 15.58; N 0.06 3.24 17.52; N 2.93 1.74 17.53; N 5.64 0.03 17.63; Ga 1.91 3.30 18.15; Ga -0.96 1.70 18.23; Sc 1.96 0.01 18.25; Pt -1.13 2.80 20.56; Pt 1.75 2.84 20.60; Pt 0.31 0.37 20.61; Pt 3.19 0.34 20.66; Pt -1.12 4.50 22.86; Pt 0.31 2.01 22.87; Pt 3.18 2.03 22.88; Pt 1.77 4.49 22.89; Pt 0.31 3.67 25.04; Pt 3.18 3.68 25.08; Pt 1.76 1.18 25.09; Pt 4.63 1.19 25.10"}}, "run_times": ["r²SCAN+rVV10 relaxation of the film's bulk crystal in VASP (12 atoms): 2,626 s on 32 vCPUs (AMD EPYC).", "r²SCAN+rVV10, PBEsol, LDA, RPBE, TASK band edges of the film's bulk crystal in VASP (12 atoms): 239 s on 32 vCPUs (AMD EPYC).", "HSE06 band edges of the film's bulk crystal in VASP (12 atoms): 3,749 s on 32 vCPUs (AMD EPYC).", "r²SCAN+rVV10 Berry phases and PBEsol optical permittivity of the film's bulk crystal in VASP (12 atoms): 886 s on 32 vCPUs (AMD EPYC).", "r²SCAN+rVV10 relaxation of an electrode's bulk crystal in VASP (4 atoms): 309 s on 16 vCPUs (AMD EPYC).", "search for an interface's structure with the learned potential PET-MAD, 2 runs (44 atoms): 156 to 221 s each on 32 vCPUs (Intel Xeon).", "first relaxation of a capacitor with the learned potential PET-MAD, 5 runs (56 to 68 atoms): 15 to 23 s each on 8 vCPUs (AMD EPYC, Intel Xeon).", "r²SCAN+rVV10 relaxation of a capacitor in VASP, with steps from PET-MAD, 5 runs (56 to 68 atoms): 1,185 to 1,726 s each on 32 vCPUs (AMD EPYC, Intel Xeon).", "r²SCAN+rVV10 single point of a capacitor in VASP, with Bader charges by critic2 (68 atoms): 667 s on 32 vCPUs (AMD EPYC).", "PBEsol, LDA, RPBE single points of a capacitor in VASP (68 atoms): 452 s on 32 vCPUs (AMD EPYC).", "PBEsol single point of a capacitor in VASP (68 atoms): 395 s on 32 vCPUs (AMD EPYC).", "r²SCAN+rVV10 single point of a capacitor with spin in VASP (68 atoms): 1,748 s on 32 vCPUs (AMD EPYC).", "r²SCAN+rVV10 band edges and Berry phase of a crystal that repeats the film's middle in VASP (12 atoms): 134 s on 32 vCPUs (AMD EPYC)."]}